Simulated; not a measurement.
{"formula": "YSn3Se6", "space_group": "P2_1/m", "property": "orbital make-up of the electronic states", "method": {"name": "r²SCAN+rVV10, with Löwdin's projections of the states", "program": "our DFT code", "known_error": "In our tests on 61 crystals, our DFT code and VASP agreed within 0.05 eV on a centre and 1 point on a share nine times in ten, but another choice of orbitals often changes a share by 10 to 60% of itself, and typically moves a centre by 0.1 eV, or by 0.3 for an early metal's d and 0.7 for a metal's p."}, "notes": ["Our DFT code projects the states on free atoms' orbitals, made orthogonal by Löwdin's method, and our own script averages over energy, so counts and shares are approximate.", "A shell's centre is the mean energy of the middle 80% of its filled states, over all its element's atoms, and its marks are the means around their 10% and 90% points. Its count includes its share of the bonds, so a formally empty shell has one too.", "Energies are from the Fermi level, and states are counted down to −17 eV. A shell may have gaps between its marks, so its centre is a mean and needn't be a level. Weight in a distant band can pull a mark far out, and the centre too.", "Densities of states are of both spins, and are converged to about 5%, except beside narrow peaks and in dips. Those at the Fermi level are averaged over about 0.1 eV, so beside a steep edge they take in its tail.", "The rest of the states lies in shells that aren't named, such as most elements' outer s, or in no orbital, as between the atoms. Most metals' empty p shells aren't projected on, so their neighbours' counts and shares take in part of that weight.", "The d shell of Y is wide enough to take in part of the neighbours' states, so its weight in the filled states and at the Fermi level can be too high.", "These states are calculated without spin–orbit coupling, which would split Se 4p and Sn 5p."], "caution": "The crystal's structure or ground state is in some doubt; see the notes after the results.", "values": {"filled_shells": {"Y 4d": {"electrons_per_atom": 1.8, "centre_eV": null, "lower_mark_eV": null, "upper_mark_eV": -1.2}, "Sn 5s": {"electrons_per_atom": 1.6, "centre_eV": -6.73, "lower_mark_eV": -11.3, "upper_mark_eV": -1.0}, "Sn 5p": {"electrons_per_atom": 1.9, "centre_eV": null, "lower_mark_eV": null, "upper_mark_eV": -1.8}, "Se 4p": {"electrons_per_atom": 4.5, "centre_eV": -3.04, "lower_mark_eV": -5.9, "upper_mark_eV": -1.3}}, "states_at_the_fermi_level_per_eV_per_atom": 0.28, "mean_states_per_eV_per_atom_in_ranges_from_the_fermi_level": {"−1.5 to 0 eV": 0.32, "−0.3 to 0 eV": 0.24, "0 to 0.3 eV": 0.32, "0 to 1.5 eV": 0.2}, "shares_at_the_fermi_level_percent": {"Se 4p": 56, "Sn 5s": 25, "Sn 5p": 8, "Y 4d": 5, "the rest": 5}, "states_at_the_fermi_level_per_eV_per_atom_of_its_element": {"Y 4d": 0.13, "Sn 5s": 0.23, "Sn 5p": 0.077, "Se 4p": 0.26}}, "structure": {"cell": {"a": 11.86, "b": 3.981, "c": 11.993, "beta": 113.32}, "sites": [["Y", "2e", 0.2071, 0.25, 0.0549], ["Sn", "2e", 0.3528, 0.25, 0.4757], ["Sn", "2e", 0.6216, 0.25, 0.161], ["Sn", "2e", 0.9494, 0.25, 0.7105], ["Se", "2e", 0.1193, 0.25, 0.4634], ["Se", "2e", 0.2175, 0.25, 0.7987], ["Se", "2e", 0.5588, 0.25, 0.3503], ["Se", "2e", 0.5951, 0.25, 0.9309], ["Se", "2e", 0.7446, 0.25, 0.7523], ["Se", "2e", 0.9732, 0.25, 0.0975]], "relaxed_in": "r²SCAN+rVV10", "starting_structure": "a calculated one from the Alexandria database"}, "ground_state": {"method": "r²SCAN+rVV10", "program": "our DFT code", "energy_above_hull_meV_per_atom": 70, "magnetic_order": "none"}, "notes_on_the_results": {"notes": ["Part of Y 4d lies far down, among the s bands, which pull its lower mark down to −12.2 eV, and can pull its centre too, which comes out at −3.75 eV, so neither is given as a value.", "Part of Sn 5p lies far down, among the s bands, which pull its lower mark down to −13.5 eV, and can pull its centre too, which comes out at −5.19 eV, so neither is given as a value.", "Within 1.5 eV of the Fermi level the density of states, per eV and atom and averaged over about 0.1 eV, is highest (0.67) at the lower end of that range. Unaveraged, it is under 0.002, as in a gap or a very light band, from about +1.27 to +1.57 eV.", "The remaining notes are on the crystal's structure and ground state.", "The crystal's relaxation moved far from the starting structure."]}, "run_times": {"this_property": ["Our DFT code, r²SCAN+rVV10 single point with density of states (20 atoms, 144 k-points, 612-point k-mesh for the density of states): 2.7 min on 16 vCPUs (Intel Xeon)."]}}